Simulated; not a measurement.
{"formula": "Zn", "space_group": "P6_3/mmc", "property": "relaxed structure and ground state", "method": {"name": "optB88-vdW", "program": "VASP 6.6.1", "in_general": "The crystal is relaxed with density functional theory in VASP, a plane-wave PAW code, using optB88-vdW, a nonlocal van der Waals functional, with spin. DFT starts from a learned potential's guess (PET-MAD or PET-OMat) where that lies near the starting structure, and from the starting structure too where the guess goes far. A few collinear magnetic orders are tried wherever a moment survives, and the relaxation keeps the starting symmetry unless such an order lowers it. All this is at 0 K, for perfectly ordered crystals, without zero-point energy, spin–orbit coupling or a Hubbard U. VASP gives the energies, forces and stresses, and our own optimiser moves the atoms and the cell, with the stress corrected for the finite cutoff."}, "values": {"volume_Å3_per_atom": 15.59, "density_g_per_cm3": 6.96, "formation_energy_eV_per_atom": 0.0, "band_gap_eV": 0.0, "magnetic_order": "none"}, "structure": {"cell": {"a": 2.608, "c": 5.293}, "sites": [["Zn", "2c", "1/3", "2/3", 0.25]], "relaxed_in": "optB88-vdW", "starting_structure": "a measured one from the Crystallography Open Database", "before_relaxation": {"space_group": "P6_3/mmc", "cell": {"a": 2.665, "c": 4.947}, "sites": [["Zn", "2c", "1/3", "2/3", 0.25]]}}, "measured": ["Measured at an unlisted temperature: a = 2.665 Å and c = 4.947 Å (Wyckoff, Crystal Structures, volume 1, 1963; COD 9008522). The relaxed volume is 2.5% larger."], "notes_on_the_results": {"notes": ["Relaxed Zn: space group P6_3/mmc, 2 atoms in the primitive cell, 15.59 Å³ per atom, 6.96 g/cm³", "Neighbours: Zn has 12 Zn (6 at 2.61 and 6 at 3.04 Å) [distorted anticuboctahedron].", "DFT ends in this structure both from the starting structure and from a learned potential's guess.", "Formation energy: 0.000 eV per atom, from hcp Zn (space group P6_3/mmc).", "Magnetism: no moments. No lower state came from starting with parallel spins.", "Band gap (optB88-vdW): none, so it is a metal. The density of states at the Fermi level, averaged over about 0.1 eV, is 0.20 per eV per atom."]}, "run_times": {"this_calculation": ["VASP, optB88-vdW single point, 4 runs (2 atoms, light settings): from 9 s (1,800 k-points) to 21 s (1,800 k-points, spin-polarised) on 16 vCPUs, summing to 51 s.", "The learned potential PET-OMat, finite-difference Hessian to precondition DFT's relaxation, 6 runs (2 atoms): 8 to 10 s each on 4 vCPUs (AMD EPYC), summing to 52 s.", "VASP, optB88-vdW relaxation, 6 runs (2 atoms): from 47 s (726 k-points, 5 steps) to 2.2 min (4,400 k-points, 7 steps) on 16 vCPUs, summing to 7.8 min.", "VASP, optB88-vdW single point with band energies (2 atoms, 1,800 k-points, bands at 272 k-points): 21 s on 16 vCPUs (AMD EPYC).", "Together these used 2.5 vCPU-hours."]}}